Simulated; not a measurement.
{"title": "H₂O breaking the Si–O back bond of (*N)(*O)₂Si(OH), with a second H₂O as the proton's relay, on amorphous Si₂N₂O with 1.7 NH₂, 3.4 OH and 3.4 NH per nm², at site 2", "sort": "cleavage of a back bond", "process": "chemical etching, by neutral molecules or atoms in a vacuum, with no ions, light or solvent", "equation": "(*N)(*O)₂Si(OH) + H₂O(g) + H₂O(g) → (*N)(*O)Si(OH)₂ + *OH + H₂O(g)", "notation": "A star marks an atom that is bound to the rest of the solid, a dot a dangling bond, and (g) one molecule or atom in the gas.", "surface": "amorphous Si₂N₂O with 1.7 NH₂, 3.4 OH and 3.4 NH per nm². On the reacting Si atom, OH took the place of NH₂. The values are those of this slab's site 2 alone, and a glass's other sites can differ widely, even with the same formula.", "molecules": ["H₂O, water"], "series": [{"series": "A molecule breaks one of a surface atom's bonds (the etchant: H₂O; the surface: amorphous Si₂N₂O with 1.7 NH₂, 3.4 OH and 3.4 NH per nm²; the site: 2; the bond: to *O (a back bond); the atom's end groups: (OH); the atom's bonds to the solid: 3)", "what_changes": "the proton's relay", "here": "H₂O"}, {"series": "A molecule breaks one of a surface atom's bonds (the etchant: H₂O; the proton's relay: H₂O; the surface: amorphous Si₂N₂O with 1.7 NH₂, 3.4 OH and 3.4 NH per nm²; the site: 2; the atom's end groups: (OH); the atom's bonds to the solid: 3; the kind of bond: one to the solid)", "what_changes": "the bond", "here": "to *O (a back bond)"}, {"series": "A molecule breaks one of a surface atom's bonds (the etchant: H₂O; the proton's relay: H₂O; the atom's end groups: (OH); the atom's bonds to the solid: 3; the kind of bond: one to the solid)", "what_changes": "the surface and its site, and where an atom has unlike bonds the one that breaks", "here": "amorphous Si₂N₂O with 1.7 NH₂, 3.4 OH and 3.4 NH per nm²; site 2; (*N)(*O)₂Si(OH); bond to *O (a back bond)"}, {"series": "A molecule breaks one of a surface atom's bonds (the etchant: H₂O; the proton's relay: H₂O; the surface: amorphous Si₂N₂O with 1.7 NH₂, 3.4 OH and 3.4 NH per nm²; the site: 2; the atom's end groups at first: (OH); the kind of bond: one to the solid; the earlier steps' gas: H₂O)", "what_changes": "the number of earlier steps on that atom, and where an atom has unlike bonds the one that breaks", "here": "0, (*N)(*O)₂Si(OH), bond to *O (a back bond)"}], "method": {"slab": "The slab was cut from a glass that learned NEP potentials quenched from the melt, and that r²SCAN+rVV10 relaxed to zero stress. Its lower part is held, and the cut bonds there are capped with H. The learned PET-MAD-S 1.6 annealed both the glass and the slab's top, and r²SCAN+rVV10 then chose among several forms. For this record DFT relaxed all but the 43 held atoms of the slab's 114 (Si₃₅N₃₇H₂₃O₁₉), in a periodic cell of 10.92 by 10.79 Å at 90° (1.18 nm²) that is 27.5 Å high. The cell's sides and the held atoms' places were set beforehand, with our DFT code, another plane-wave PAW code.", "dft": "Plane-wave PAW DFT in VASP 6.6.1, with a cutoff of 500 eV, the Γ point alone, Gaussian smearing of 0.01 eV and a dipole correction. Each gas is one molecule in a box, at the same cutoff. The PAW datasets are VASP's H_GW, N_GW_new, O_GW_new and Si, whose projectors are applied in real space on slabs. Structures were converged on r²SCAN+rVV10's own forces, to 0.03 eV/Å unless a doubt says otherwise, by our optimiser, in which a learned potential only chooses the next point. Each energy is then a single point from a fresh start, with its total moment held at a whole number. Where a closed shell on a slab had orbitals that polarise easily, or a narrow gap, a start with opposed moments was tried too, and a triplet if that won, if the gap was narrow or, in r²SCAN+rVV10, if one atom had filled and empty levels close together. A molecule with a small gap was tried at other total moments. Other methods began from r²SCAN+rVV10's moments, and on a slab kept an open shell's total. The lowest state is given, and that search can miss a lower one. The values in HSE06-D3(BJ), rev-vdW-DF2 and RPBE are such single points on r²SCAN+rVV10's structures, and not those methods' own minima or saddles. RPBE has no dispersion term, so can put a state that dispersion binds, as it does a large adsorbed molecule, far too high. Short launches in RPBE start each run, seed its spins, and print the charges of r²SCAN+rVV10's orbitals, which they then hold still. Their energies and forces, of which VASP can warn, aren't used. HSE06's exact exchange is on VASP's coarser grid (PRECFOCK = Fast), which by an estimate puts about 1% of such cases off by 0.02 to 0.05 eV, or over 10% of a small value.", "search": "Paths were searched with the potential PET-MAD (PET-MAD-S 1.6, learned from r²SCAN without spin), with D3(BJ) added. From 2 choices of reacting atoms it relaxed 179 poses with the bonds half made, tried to climb from 26 of them to saddles, and drove the bonds from 16 other starts, and found 33 paths, repeats included. 7 of the lowest paths were then tried in DFT. The record gives one that runs downhill from the gas if there is one, and otherwise the lowest, preferring those without side reactions. Each saddle has a negative curvature in DFT, and was followed down on both sides. A lower path, or another reaction altogether, may exist. Any barrier between the gas and the path's start wasn't searched for in DFT. Beside those counts, a second search from 40 new starts, with another learned potential, offered DFT two further paths. The lowest product was also sought by a second search, from new starts. Adsorbed forms were then sought again, by 236 relaxations on PET-MAD, this time also keeping those in which a proton passes to a base. DFT relaxed none of the new forms.", "zero_point_terms": "They are harmonic, from the vibrations of 13 atoms at and around the reacting bonds, with all the others held. DFT's are from central differences of 0.03 Å, which soften the turning of an X–H, so that a free H₂'s or HF's reads up to about 200i cm⁻¹. "}, "known_errors": ["Where 17 saddles from the same search were set against experiments, mostly for small molecules on silicon and metals, r²SCAN+rVV10's energy from the gas was off by 0.38 eV on average (70% of their mean size), and too low in 16. Against seven measured activation energies of eliminations from silanes, halodisilanes and germanes in the gas, r²SCAN+rVV10 with zero-point terms was off by 0.18 eV on average (8%), and missed our mark on the changes between like reactions (0.28 eV off, or about 100% of their mean size). On those molecules ωB97M-V (7%) and CCSD(T) (5%) met our marks. The highest step of one atom's removal didn't predict the measured activation energies of eight whole etches of Si and SiO₂, and missed our mark. Three of those, all by halogens or their atoms, had a stage for which no path to a stable product was found, and the other five were off by 0.8 eV on average (about 80%). These checks, and any counts of repeated searches, are from calculations in our DFT code, another code. The quickest 26 of 28 steps that were searched afresh in both codes had the same sort of outcome, though in one a search found only a part of the path. Their r²SCAN+rVV10 barriers and other energies differed by a mean 0.018 eV (under 2%), and by at most 0.05 eV but for two reaction energies (0.13 and 0.28 eV), whose searches probably found different products. The other 2 weren't compared.", "In a random 44 steps with a whole barrier, a harder search from another seed moved that by a mean 0.04 eV (3%), and lowered no highest saddle by over 0.05 eV, but in two it found only a barrier 0.3 or 0.5 eV (5 or 48%) higher. Of eight with a partial or stray path, it lowered one by 1.05 eV (75% of those barriers' mean). Of 11 with no barrier, it gave a saddle in one. ", "Energies are electronic ones, extrapolated to no smearing, with no zero-point, thermal or entropy terms and no spin–orbit coupling. They hold for this slab and coverage, and the slab's size wasn't varied for this case.", "A lower adsorbed form may still lie nearby. "], "doubts": ["This is one patch of 1.2 nm² of one glass, whose sites differ from each other and from other patches'. Its top has tetrahedra that share an edge, which may be unusually reactive."], "reacting_bonds": {"mechanism_searched": "The reacting Si atom gains OH, and the O atom from which it parts gains H. The proton goes by way of a second H₂O, which takes it and gives up one of its own.", "site_and_mechanism": "by a relay", "bonds_to_form": ["Si84–O115", "O118–H116", "O74–H119"], "bonds_to_break": ["O115–H116", "O118–H119", "Si84–O74"]}, "outcome": "Two saddles were found on the path. The step's largest rise is from the adsorbed complex to the products apart.", "values": [{"quantity": "barrier", "definition": "The energy of saddle 1 less that of the adsorbed complex. It's the path's largest rise from a minimum to a later saddle. The path itself starts 0.03 eV above the latter, and no barrier between those two was calculated. Each method takes its own largest such value, among the sound states that it calculated, so in RPBE it's from the adsorbed complex to saddle 2.", "eV": {"r²SCAN+rVV10": 1.09, "HSE06-D3(BJ)": 1.17, "rev-vdW-DF2": 1.05, "RPBE": 1.28}, "agreement": "The slab's 3 methods with dispersion span 0.12 eV, or 11% of r²SCAN+rVV10's value.", "zero_point_term_to_add_eV": {"r²SCAN+rVV10": 0.04}}, {"quantity": "saddle's energy from the gas", "definition": "The energy of saddle 1 less that of the reactants apart. It's negative where the saddle lies below the gas's level. Each method takes its own largest such value, among the sound states that it calculated, so in RPBE it's from the reactants apart to saddle 2.", "eV": {"r²SCAN+rVV10": -0.51, "HSE06-D3(BJ)": -0.31, "rev-vdW-DF2": -0.44, "RPBE": 0.76}, "agreement": "The slab's 3 methods with dispersion agree on the sign, and span 0.20 eV, or 39% of r²SCAN+rVV10's value. RPBE, without dispersion, has the opposite sign to r²SCAN+rVV10.", "zero_point_term_to_add_eV": {"r²SCAN+rVV10": 0.26}}, {"quantity": "reverse barrier", "definition": "The energy of saddle 1 less that of the path's end. It's the largest such rise on the way back from the path's end. Each method takes its own largest such value, among the sound states that it calculated, so in RPBE it's from the path's end to saddle 2.", "eV": {"r²SCAN+rVV10": 0.54, "HSE06-D3(BJ)": 0.56, "rev-vdW-DF2": 0.51, "RPBE": 0.66}, "agreement": "The slab's 3 methods with dispersion span 0.05 eV, or 9% of r²SCAN+rVV10's value.", "zero_point_term_to_add_eV": {"r²SCAN+rVV10": 0.01}}, {"quantity": "largest rise", "definition": "Each method's own largest rise from one state to a later one, between the reactants and the products, among the states that it calculated. In r²SCAN+rVV10 it's from the adsorbed complex to the products apart. In r²SCAN+rVV10 its surface after the step lies 0.36 eV above the lowest product found, so a better way to the gas may need up to that much less.", "eV": {"r²SCAN+rVV10": 1.63, "HSE06-D3(BJ)": 1.63, "rev-vdW-DF2": 1.58, "RPBE": 1.28}, "agreement": "The slab's 3 methods with dispersion span 0.05 eV, or 3% of r²SCAN+rVV10's value.", "zero_point_term_to_add_eV": {"r²SCAN+rVV10": -0.11}}, {"quantity": "adsorption energy", "definition": "The energy of the adsorbed complex less that of the reactants apart. It's negative where the gas binds, before it reacts. Only places near the reacting sites were searched.", "eV": {"r²SCAN+rVV10": -1.61, "HSE06-D3(BJ)": -1.48, "rev-vdW-DF2": -1.49, "RPBE": -0.52}, "agreement": "The slab's 3 methods with dispersion agree on the sign, and span 0.13 eV, or 8% of r²SCAN+rVV10's value. RPBE, without dispersion, has the same sign as r²SCAN+rVV10.", "zero_point_term_to_add_eV": {"r²SCAN+rVV10": 0.23}}, {"quantity": "reaction energy", "definition": "The energy of the products apart less that of the reactants apart. It's negative where the step releases energy. The surface after was relaxed from this path's end, and may not be in its lowest form.", "eV": {"r²SCAN+rVV10": 0.03, "HSE06-D3(BJ)": 0.15, "rev-vdW-DF2": 0.09, "RPBE": 0.57}, "agreement": "The slab's 3 methods with dispersion agree on the sign, and span 0.12 eV.", "zero_point_term_to_add_eV": {"r²SCAN+rVV10": 0.11}}, {"quantity": "reaction energy to the lowest product found", "definition": "The same equation's energy, to the lowest product of a separate search over sites and conformers, which a learned potential proposed and DFT relaxed. No path to that product was calculated. This case's series take this value. Its route or site: by a relay. In it O78 is bonded to H119 and Si76; Si84 is bonded to O74, O113, O115 and N77; O115 is bonded to H117 and Si84; H119 is bonded to O78.", "eV": {"r²SCAN+rVV10": -0.34, "HSE06-D3(BJ)": -0.32, "rev-vdW-DF2": -0.22, "RPBE": 0.23}, "agreement": "The slab's 3 methods with dispersion agree on the sign, and span 0.12 eV, or 35% of r²SCAN+rVV10's value. RPBE, without dispersion, has the opposite sign to r²SCAN+rVV10."}, {"quantity": "reaction energy before anything leaves", "definition": "The energy of the path's end less that of the reactants apart.", "eV": {"r²SCAN+rVV10": -1.05, "HSE06-D3(BJ)": -0.87, "rev-vdW-DF2": -0.94, "RPBE": 0.1}, "agreement": "The slab's 3 methods with dispersion agree on the sign, and span 0.18 eV, or 17% of r²SCAN+rVV10's value. RPBE, without dispersion, has the opposite sign to r²SCAN+rVV10.", "zero_point_term_to_add_eV": {"r²SCAN+rVV10": 0.25}}, {"quantity": "desorption energy of what leaves", "definition": "The energy of the products apart less that of the path's end. It includes the surface's relaxation afterwards, and no barrier to it was searched for. In r²SCAN+rVV10 its surface after the step lies 0.36 eV above the lowest product found, so a better way to the gas may need up to that much less.", "eV": {"r²SCAN+rVV10": 1.08, "HSE06-D3(BJ)": 1.02, "rev-vdW-DF2": 1.03, "RPBE": 0.47}, "agreement": "The slab's 3 methods with dispersion agree on the sign, and span 0.06 eV, or 6% of r²SCAN+rVV10's value. RPBE, without dispersion, has the same sign as r²SCAN+rVV10.", "zero_point_term_to_add_eV": {"r²SCAN+rVV10": -0.13}}], "rate_constants": {"about": "log₁₀ of rates in s⁻¹ over one saddle at one site, by harmonic transition-state theory. Each takes its method's energies, and r²SCAN+rVV10's quantum vibrations of the atoms that the zero-point terms cover, with those under 50 cm⁻¹ raised to that. The spread is that of the methods with dispersion. It isn't the whole error, since tunnelling, other paths, anharmonic motion and the other atoms' entropy are left out. None is given where a barrier is too low for the theory, or from a molecule that the method binds by under 3kT. They haven't been checked against measurements, and aren't rates of growth or etching.", "tables": [{"of": "From the adsorbed complex over saddle 1. The molecule can desorb instead, so this doesn't rank gases by how readily they react. The products lie above this saddle, so the whole step can be far slower. In RPBE another of the path's rises is larger, so there the step can be slower than this.", "rates": [{"celsius": 25, "log10_per_second": {"r²SCAN+rVV10": -7.5, "HSE06-D3(BJ)": -8.7, "rev-vdW-DF2": -6.8, "RPBE": -9.9}, "spread_in_decades": 1.9}, {"celsius": 250, "log10_per_second": {"r²SCAN+rVV10": 0.4, "HSE06-D3(BJ)": -0.3, "rev-vdW-DF2": 0.8, "RPBE": -0.9}, "spread_in_decades": 1.1}, {"celsius": 600, "log10_per_second": {"r²SCAN+rVV10": 4.6, "HSE06-D3(BJ)": 4.2, "rev-vdW-DF2": 4.8, "RPBE": 3.8}, "spread_in_decades": 0.6}]}, {"of": "Backwards from the path's end over saddle 1. The molecule can desorb instead, so this doesn't rank gases by how readily they react. In RPBE another of the path's rises is larger, so there the step can be slower than this.", "rates": [{"celsius": 25, "log10_per_second": {"r²SCAN+rVV10": 2.8, "HSE06-D3(BJ)": 2.4, "rev-vdW-DF2": 3.3, "RPBE": 1.4}, "spread_in_decades": 0.9}, {"celsius": 250, "log10_per_second": {"r²SCAN+rVV10": 6.7, "HSE06-D3(BJ)": 6.5, "rev-vdW-DF2": 7.0, "RPBE": 5.9}, "spread_in_decades": 0.5}, {"celsius": 600, "log10_per_second": {"r²SCAN+rVV10": 8.8, "HSE06-D3(BJ)": 8.6, "rev-vdW-DF2": 8.9, "RPBE": 8.3}, "spread_in_decades": 0.3}]}]}, "states": {"about": "All of these are r²SCAN+rVV10's, unless a key names another method. An atom's number is its place in the cell, and a bonded neighbour is any atom within about 1.3 times the sum of the covalent radii, which at a saddle can be a mere contact. Energies count from the surface before the step, with any arriving gas far away. An imaginary wavenumber is from DFT's curvature along a direction that the optimiser's model gave, so its size is roughly a lower limit. Stiff vibrations are the harmonic ones above 1300 cm⁻¹, of the atoms around the reacting bonds alone. A slab's gap and edges are those of the whole thin slab at its k-points, surface states and underside included, so they aren't the material's own. Where a molecule has no bound empty level, its LUMO is a state of its box. The dipole is the whole cell's, and is positive where its positive end is on top. Bader's charges are from VASP's smooth valence density, in basins that critic2 found, and in tests lay up to 0.23 e from those of our DFT code (about 6% of Si's, and 10% of H's). ", "in_order": [{"state": "the surface before the step", "is": "a minimum", "lengths_Å": {"Si84–O74": 1.63}, "stiff_vibrations_per_cm": [3844], "bonded_neighbours_Å": {"O74": "Si84 1.63, Si60 1.65", "Si84": "O78 1.62, O74 1.63, O113 1.63, N77 1.71"}, "bader_charges_e": {"O74": -1.64, "Si84": 3.21}, "gap_eV": {"r²SCAN+rVV10": 4.46, "HSE06-D3(BJ)": 5.24}, "band_edges_from_the_vacuum_eV": {"r²SCAN+rVV10": {"highest_filled": -5.76, "lowest_empty": -1.3}, "HSE06-D3(BJ)": {"highest_filled": -6.43, "lowest_empty": -1.19}}, "dipole_e_Å": -0.22, "angles_deg": {"Si84–O74–Si60": 126}}, {"state": "the first arriving gas", "is": "a molecule of H₂O", "lengths_Å": {"O115–H116": 0.96}, "stiff_vibrations_per_cm": [1629, 3778, 3882], "bonded_neighbours_Å": {"O115": "H116 0.96, H117 0.96", "H116": "O115 0.96"}, "bader_charges_e": {"O115": -1.25, "H116": 0.62}, "homo_lumo_gap_eV": {"r²SCAN+rVV10": 7.19, "HSE06-D3(BJ)": 7.95}}, {"state": "the second arriving gas", "is": "a molecule of H₂O", "lengths_Å": {"O118–H119": 0.96}, "stiff_vibrations_per_cm": [1629, 3778, 3882], "bonded_neighbours_Å": {"O118": "H119 0.96, H120 0.96", "H119": "O118 0.96"}, "bader_charges_e": {"O118": -1.25, "H119": 0.62}, "homo_lumo_gap_eV": {"r²SCAN+rVV10": 7.19, "HSE06-D3(BJ)": 7.95}}, {"state": "the adsorbed complex", "is": "a minimum off the path, the lowest that was found with the gas whole, which may lie at another site", "energy_eV": -1.61, "lengths_Å": {"O118–H116": 3.56, "O115–H116": 0.97, "O118–H119": 0.98, "O118–H110": 1.67, "H119–O74": 1.81}, "stiff_vibrations_per_cm": [1592, 1694, 3484, 3509, 3564, 3586, 3771], "bonded_neighbours_Å": {"O74": "Si84 1.64, Si60 1.65", "H110": "O109 0.99", "O115": "H117 0.96, H116 0.97", "H116": "O115 0.97", "O118": "H119 0.98, H120 0.98", "H119": "O118 0.98"}, "bader_charges_e": {"O74": -1.64, "H110": 0.7, "O115": -1.3, "H116": 0.64, "O118": -1.36, "H119": 0.68, "sum over the atoms from the gas": -0.01}, "gap_eV": {"r²SCAN+rVV10": 4.51, "HSE06-D3(BJ)": 5.29}, "dipole_e_Å": -0.46}, {"state": "the path's start", "is": "a minimum", "energy_eV": -1.57, "lengths_Å": {"Si84–O115": 3.41, "O118–H116": 3.49, "O74–H119": 1.87, "O115–H116": 0.98, "O118–H119": 0.97, "Si84–O74": 1.65}}, {"state": "saddle 1", "is": "a saddle", "energy_eV": -0.51, "lengths_Å": {"Si84–O115": 1.95, "O118–H116": 1.59, "O74–H119": 1.85, "O115–H116": 1.01, "O118–H119": 0.98, "Si84–O74": 1.72}, "angles_deg": {"H116–O115–Si84": 111, "O74–Si84–O115": 81, "O115–H116–O118": 162, "H119–O118–H116": 87, "O118–H119–O74": 139, "Si84–O74–H119": 114}, "stiff_vibrations_per_cm": [1649, 1680, 2839, 3223, 3469, 3713, 3795], "bonded_neighbours_Å": {"O74": "Si60 1.64, Si84 1.72", "Si84": "O78 1.69, O74 1.72, O113 1.72, O115 1.95, N77 1.72", "O115": "H117 0.97, H116 1.01, Si84 1.95", "H116": "O115 1.01", "O118": "H119 0.98, H120 0.99", "H119": "O118 0.98"}, "bader_charges_e": {"O74": -1.62, "Si84": 3.22, "O115": -1.38, "H116": 0.69, "O118": -1.36, "H119": 0.69}, "gap_eV": {"r²SCAN+rVV10": 4.41, "HSE06-D3(BJ)": 5.2}, "dipole_e_Å": -0.12}, {"state": "intermediate 1", "is": "a minimum", "energy_eV": -0.62, "lengths_Å": {"Si84–O115": 1.83, "O118–H116": 1.47, "O74–H119": 1.8, "O115–H116": 1.04, "O118–H119": 0.99, "Si84–O74": 1.76}}, {"state": "saddle 2", "is": "a saddle", "energy_eV": -0.55, "lengths_Å": {"Si84–O115": 1.76, "O118–H116": 1.15, "O74–H119": 1.49, "O115–H116": 1.27, "O118–H119": 1.05, "Si84–O74": 1.83}, "angles_deg": {"H116–O115–Si84": 120, "O74–Si84–O115": 83, "O115–H116–O118": 156, "H119–O118–H116": 88, "O118–H119–O74": 150, "Si84–O74–H119": 113}, "imaginary_wavenumber_per_cm": 478, "stiff_vibrations_per_cm": [1445, 1646, 1822, 2491, 2947, 3686, 3772], "bonded_neighbours_Å": {"O74": "Si60 1.63, Si84 1.83", "Si84": "O78 1.67, O113 1.74, O115 1.76, O74 1.83, N77 1.74", "O115": "H117 0.96, Si84 1.76", "H116": "O118 1.15", "O118": "H120 1.01, H119 1.05, H116 1.15", "H119": "O118 1.05"}, "bader_charges_e": {"O74": -1.59, "Si84": 3.22, "O115": -1.41, "H116": 0.67, "O118": -1.34, "H119": 0.68}, "gap_eV": {"r²SCAN+rVV10": 4.45, "HSE06-D3(BJ)": 5.18}, "dipole_e_Å": 0.0}, {"state": "the path's end", "is": "a minimum", "energy_eV": -1.05, "lengths_Å": {"Si84–O115": 1.67, "O118–H116": 0.98, "O74–H119": 0.98, "O115–H116": 1.8, "O118–H119": 1.81, "Si84–O74": 2.48}, "stiff_vibrations_per_cm": [1629, 3352, 3455, 3515, 3565, 3799], "bonded_neighbours_Å": {"O74": "H119 0.98, Si60 1.63", "Si84": "O78 1.64, O113 1.66, O115 1.67, N77 1.71", "O115": "H117 0.96, Si84 1.67", "H116": "O118 0.98", "O118": "H116 0.98, H120 0.98", "H119": "O74 0.98"}, "bader_charges_e": {"O74": -1.5, "Si84": 3.2, "O115": -1.46, "H116": 0.67, "O118": -1.35, "H119": 0.68}, "gap_eV": {"r²SCAN+rVV10": 4.47, "HSE06-D3(BJ)": 5.23}, "dipole_e_Å": -0.07}, {"state": "the surface after the step", "is": "a minimum", "lengths_Å": {"Si84–O115": 1.65, "O74–H119": 0.97, "Si84–O74": 2.62}, "stiff_vibrations_per_cm": [3564, 3752, 3833], "bonded_neighbours_Å": {"O74": "H119 0.97, Si60 1.63", "Si84": "O78 1.64, O113 1.65, O115 1.65, N77 1.72", "O115": "H117 0.96, Si84 1.65", "H119": "O74 0.97"}, "bader_charges_e": {"O74": -1.48, "Si84": 3.2, "O115": -1.46, "H119": 0.68}, "gap_eV": {"r²SCAN+rVV10": 4.38, "HSE06-D3(BJ)": 5.11}, "band_edges_from_the_vacuum_eV": {"r²SCAN+rVV10": {"highest_filled": -5.46, "lowest_empty": -1.09}, "HSE06-D3(BJ)": {"highest_filled": -6.14, "lowest_empty": -1.03}}, "dipole_e_Å": -0.03}, {"state": "the leaving gas", "is": "a molecule of H₂O", "lengths_Å": {"O118–H116": 0.96}, "stiff_vibrations_per_cm": [1633, 3781, 3884], "bonded_neighbours_Å": {"H116": "O118 0.96", "O118": "H120 0.96, H116 0.96"}, "bader_charges_e": {"H116": 0.61, "O118": -1.23}, "homo_lumo_gap_eV": {"r²SCAN+rVV10": 7.19, "HSE06-D3(BJ)": 7.96}}]}, "structures": {"about": "Positions in Å of the reacting groups and the atoms that hold them, with the vacuum along +z. The minima and saddles are r²SCAN+rVV10's. The slab is periodic in its plane, so two bonded atoms may be printed a cell apart.", "the path's start": "Si60 5.92 0.20 13.46; O74 6.60 1.06 14.69; N77 4.35 2.44 14.85; O78 6.77 3.74 14.93; Si84 5.96 2.41 15.39; O113 6.12 2.34 17.00; O115 5.05 -0.39 17.11; H116 4.82 -1.07 16.45; H117 5.95 -0.64 17.37; O118 8.13 -0.05 16.80; H119 7.69 0.37 16.05; H120 8.06 -1.00 16.59", "saddle 1": "Si60 5.92 0.23 13.48; O74 6.60 1.15 14.67; N77 4.31 2.42 14.90; O78 6.83 3.64 14.81; Si84 5.90 2.44 15.55; O113 5.77 3.33 17.02; O115 5.83 1.05 16.91; H116 6.67 0.48 16.90; H117 5.74 1.50 17.76; O118 8.09 -0.11 16.49; H119 7.91 0.22 15.59; H120 7.93 -1.09 16.42", "saddle 2": "Si60 5.90 0.22 13.47; O74 6.55 1.09 14.70; N77 4.37 2.41 14.86; O78 7.09 3.53 14.79; Si84 5.95 2.58 15.57; O113 5.59 3.89 16.66; O115 6.41 1.66 16.99; H116 7.22 0.69 16.89; H117 6.34 2.23 17.77; O118 7.97 -0.01 16.36; H119 7.59 0.34 15.45; H120 7.73 -1.00 16.38", "the path's end": "Si60 5.92 0.17 13.44; O74 6.64 0.99 14.66; N77 4.40 2.47 14.87; O78 6.99 3.66 15.01; Si84 5.74 2.98 15.82; O113 5.30 4.29 16.74; O115 6.17 1.89 17.01; H116 7.39 0.56 16.99; H117 6.06 2.32 17.86; O118 8.14 0.03 16.66; H119 7.41 0.58 15.10; H120 7.84 -0.90 16.57"}, "run_times": ["relaxations with the learned potential PET-MAD and D3(BJ) (114 atoms): 132 s on 8 vCPUs (AMD EPYC).", "r²SCAN+rVV10 relaxation in VASP, with the learned potential PET-MAD choosing the steps, 15 runs (114 to 120 atoms): 248 to 1,149 s each on 32 vCPUs (AMD EPYC, Intel Xeon).", "r²SCAN+rVV10 single point in VASP, after a rough start in RPBE, 20 runs (114 to 120 atoms): 187 to 3,143 s each on 32 vCPUs (AMD EPYC, Intel Xeon).", "search for the lowest product with the learned potential PET-MAD and D3(BJ), 2 runs (117 to 120 atoms): 560 to 878 s each on 16 vCPUs (AMD EPYC, Intel Xeon).", "search for the step's paths with the learned potential PET-MAD and D3(BJ) (120 atoms): 5,473 s on 16 vCPUs (AMD EPYC).", "starts for a second search with the learned potential PET-MAD and D3(BJ) (120 atoms): 615 s on 8 vCPUs (AMD EPYC).", "searches for saddles and their ends with a learned potential, and not DFT (120 atoms): 180 s on one shared H100.", "single points on a second search's paths with the learned potential PET-MAD and D3(BJ) (120 atoms): 278 s on 4 vCPUs (AMD EPYC).", "r²SCAN+rVV10 relaxation of a molecule in VASP, with the learned potential PET-MAD choosing the steps, 2 runs (3 atoms): 64 to 79 s each on 8 vCPUs (AMD EPYC, Intel Xeon).", "r²SCAN+rVV10 single point of a molecule in VASP, after a rough start in RPBE, 2 runs (3 atoms): 68 to 91 s each on 8 vCPUs (AMD EPYC, Intel Xeon).", "r²SCAN+rVV10 search for saddles and their ends in VASP, with the learned potential PET-MAD choosing the steps (120 atoms): 9,078 s on 32 vCPUs (AMD EPYC).", "first guesses at the step's saddles with the learned potential PET-MAD and D3(BJ) (117 atoms): 307 s on 16 vCPUs (AMD EPYC).", "relaxations with a learned potential, and not DFT (117 atoms): 81 s on one shared H100.", "checks of the proposed structures with the learned potential PET-MAD and D3(BJ) (117 atoms): 28 s on 8 vCPUs (Intel Xeon).", "rev-vdW-DF2 single point in VASP, after a rough start in RPBE, 7 runs (114 to 120 atoms): 158 to 205 s each on 16 vCPUs (AMD EPYC, Intel Xeon).", "RPBE single point in VASP, after a rough start in RPBE, 7 runs (114 to 120 atoms): 128 to 299 s each on 16 vCPUs (AMD EPYC, Intel Xeon).", "HSE06-D3(BJ) single point in VASP, after a rough start in RPBE, 7 runs (114 to 120 atoms): 224 to 376 s each on 32 vCPUs (AMD EPYC).", "rev-vdW-DF2 single point of a molecule in VASP, after a rough start in RPBE, 2 runs (3 atoms): 32 to 38 s each on 8 vCPUs (AMD EPYC, Intel Xeon).", "RPBE single point of a molecule in VASP, after a rough start in RPBE, 2 runs (3 atoms): 17 to 19 s each on 8 vCPUs (AMD EPYC, Intel Xeon).", "HSE06-D3(BJ) single point of a molecule in VASP, after a rough start in RPBE, 2 runs (3 atoms): 25 to 27 s each on 8 vCPUs (AMD EPYC, Intel Xeon).", "r²SCAN+rVV10 force constants by finite differences in VASP, 6 runs (114 to 120 atoms): 2,583 to 5,375 s each on 32 vCPUs (AMD EPYC, Intel Xeon).", "r²SCAN+rVV10 force constants by finite differences in VASP, 2 runs (3 atoms): 375 to 425 s each on 8 vCPUs (AMD EPYC, Intel Xeon).", "search for adsorbed complexes with the learned potential PET-MAD and D3(BJ), 2 runs (120 atoms): 823 to 1,218 s each on 16 vCPUs (AMD EPYC)."]}